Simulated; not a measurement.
{"formula": "Fe2OF3", "space_group": "Cm", "property": "magnetocrystalline anisotropy and orbital moments", "method": {"name": "r²SCAN with spin–orbit coupling, by second variation with a local stand-in for r²SCAN's exchange–correlation kernel in the spins' response", "program": "dft", "known_error": "On insulators with first-row d³ or high-spin d⁵ ions in our tests, it missed the measured anisotropy by up to 0.35 meV per magnetic atom."}, "notes": ["The finest k-mesh has 2,352 points, with 86 empty bands and a smearing of 0.1 eV.", "The remaining notes are on the crystal's structure and ground state.", "In our tests on five chlorides and bromides, the gap in r²SCAN with a U was up to 1.5 eV too narrow. We have tested no fluoride, whose gap may be several eV too narrow.", "r²SCAN+U can choose the wrong magnetic order, or give one to a crystal that really has none."], "caution": "Some of these results are doubtful; see the notes after them.", "values": {"anisotropy_constant_MJ_per_m3": null}, "structure": {"cell": {"a": 8.957, "b": 6.887, "c": 6.228, "beta": 133.19}, "sites": [["Fe", "2a", 0, 0, 0], ["Fe", "2a", 0.0032, 0, 0.5089], ["Fe", "2a", 0.4623, 0, 0.7145], ["Fe", "2a", 0.539, 0, 0.2977], ["O", "2a", 0.1814, 0, 0.4263], ["O", "2a", 0.8275, 0, 0.5945], ["F", "2a", 0.2268, 0, 1.0004], ["F", "2a", 0.7834, 0, 0.0225], ["F", "4b", 0.0021, 0.3072, 0.5258], ["F", "4b", 0.0028, 0.3042, 0.993]], "relaxed_in": "r²SCAN+U (U = 2.5 eV on Fe)", "starting_structure": "a calculated one from the Materials Project"}, "ground_state": {"method": "r²SCAN+U", "program": "dft", "energy_above_hull_meV_per_atom": 47, "magnetic_order": "ferrimagnetic"}, "notes_on_the_results": {"notes": ["None of the figures below is given as a value, since r²SCAN loses the gap that the crystal has in its ground state.", "Spin–orbit coupling is added to the collinear state by second variation. In r²SCAN the spin moments within atomic spheres are Fe1 3.64, Fe2 3.57, Fe3 −3.64, Fe4 −3.42, O2 0.09, F1 0.05, F2 0.05, F3 −0.05, F4 −0.04 μB. This calculation leaves out the U, so its moments and gap differ from the ground state's.", "The easiest direction comes out as [0.22 0 1]. Spins along [1 0 0.68] cost 0.227 meV per magnetic atom more, and along b, the hardest, 0.285. The barrier between the first two is K = 1.04 MJ/m³, to within about 0.06 from the k-points and their smearing.", "Orbital moments within atomic spheres, in second variation, with the spins along [0.22 0 1] and then along [1 0 0.68], and positive where parallel to the atom's spin: Fe1 0.040 and 0.027; Fe2 0.061 and 0.015; Fe3 0.027 and 0.030; Fe4 0.037 and 0.049; O1 0.001 and −0.002; O2 −0.001 and 0.002 μB.", "In the calculated order, spins are parallel out to 3.20 Å, and opposed in all of the Fe2–Fe3 pairs at 3.37 Å and in all of the Fe1–Fe4 pairs at 3.39 Å. An element's sites are numbered as they come in the structure. The real crystal's pattern can be another.", "The remaining notes are on the crystal's structure and ground state.", "Another structure of this formula, one from the Materials Project in space group Amm2, lies 18 meV per atom below the crystal.", "Its opposed Fe moments are equal, as in an antiferromagnet, and it counts as ferrimagnetic only because no symmetry relates their sites."]}, "run_times": {"this_property": ["r²SCAN single point with force-theorem magnetic anisotropy, 3 runs (12 atoms, spin-polarised): from 56 s (108 k-points) to 6.9 min (294 k-points, 2,352-point k-mesh for the non-self-consistent bands) on 16 vCPUs (Intel Xeon), summing to 9.2 min.", "pymatgen, Ewald sums of magnetic dipoles: 1 s on 4 vCPUs (Intel Xeon).", "Together these used 2.4 vCPU-hours."]}}